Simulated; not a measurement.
{"formula": "ScZr2P", "space_group": "Cmcm", "property": "magnetic ground state among collinear orders", "method": {"name": "r²SCAN", "program": "dft", "known_error": "On metals with no moment on V to Ni or in an f shell in our tests, it told rightly whether a magnet has a net moment or is an antiferromagnet in 4 of 7, gave moments to 7 of 18 that have no magnetic order, and made weak magnets' moments several times too large. Its competing phases and elements may have used any of our builds. Put on one zero, their energies agreed within 0.13 meV per atom in nine of ten, but about one magnetic run in fifty ended in another state."}, "notes": ["The moments are spins alone, and a site's is that within a sphere whose radius is about 0.4 of its atom's shortest bond.", "r²SCAN can give a metal moments that are too large, or that the real one lacks, and can choose the wrong order."], "caution": "Some of these results are doubtful; see the notes after them.", "structure": {"cell": {"a": 3.589, "b": 10.724, "c": 8.409}, "sites": [["Sc", "4c", 0, 0.0688, 0.25], ["Zr", "8f", 0, 0.3608, 0.0465], ["P", "4c", 0, 0.7652, 0.25]], "relaxed_in": "r²SCAN", "starting_structure": "a calculated one from the Alexandria database"}, "values": {"magnetic_order": "antiferromagnetic", "kind_of_order_is_decided_in_this_method": true, "net_moment_μB_per_formula_unit": 0.0, "site_moments_μB": {"Sc": [0.19, -0.19], "Zr": [0.08, -0.08]}, "list_of_orders": [{"order": "the ground state's order (spins opposed in all of the Sc–Sc pairs at 4.44 Å, none at 5.68 Å and all at 5.72 Å)", "energy_meV_per_magnetic_atom": -8.6}, {"order": "spins opposed in all of the Sc–Sc pairs at 4.44 Å, all at 5.68 Å and all at 5.72 Å", "energy_meV_per_magnetic_atom": -1.3}, {"order": "spins opposed in half of the Sc–Sc pairs at 4.44 Å, none at 5.68 Å and half at 5.72 Å", "energy_meV_per_magnetic_atom": -1.2}, {"order": "parallel spins", "energy_meV_per_magnetic_atom": 0}]}, "ground_state": {"method": "r²SCAN", "program": "dft", "energy_above_hull_meV_per_atom": 35}, "notes_on_the_results": {"notes": ["By their coarse meshes of k-points, the list's energies can be several meV off.", "Spins are parallel out to 3.59 Å, and opposed in all of the Sc–Sc pairs at 4.46 Å and in none at 5.65 Å. The spins form alternating (001) layers, 4.2 Å apart.", "This is the lowest state found from ten collinear starts. The list's distances and energies, per Sc, are from rougher runs with fewer k-points, on the structure relaxed from parallel spins. With the two compared states relaxed and with the full k-points, this state lies 9.1 meV per Sc below parallel spins. The list leaves out the state without moments, which lies at +32."]}}